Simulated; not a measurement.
{"formula": "CuCl2", "space_group": "C2/m", "property": "a calculation that gave no result", "of": "relaxed structure and ground state", "method": {"name": "AM05", "program": "VASP 6.6.1", "in_general": "The crystal is relaxed with density functional theory in VASP, a plane-wave PAW code, using AM05, a GGA functional, with spin. DFT starts from a learned potential's guess (PET-MAD or PET-OMat) where that lies near the starting structure, and from the starting structure too where the guess goes far. A few collinear magnetic orders are tried wherever a moment survives, and the relaxation keeps the starting symmetry unless such an order lowers it. All this is at 0 K, for perfectly ordered crystals, without zero-point energy, spin–orbit coupling, a Hubbard U or long-range dispersion forces. VASP gives the energies, forces and stresses, and our own optimiser moves the atoms and the cell, with the stress corrected for the finite cutoff."}, "notes": ["Its times may leave out other runs that it had begun."], "structure": {"relaxed_in": null, "starting_structure": "a measured one from the Crystallography Open Database", "before_relaxation": {"space_group": "C2/m", "cell": {"a": 6.904, "b": 3.299, "c": 6.635, "beta": 119.5}, "sites": [["Cu", "2a", 0, 0, 0], ["Cl", "4i", 0.2754, 0, 0.7706]]}}, "notes_on_the_results": {"notes": ["The electrons did not reach self-consistency."]}, "run_times": {"this_calculation": ["VASP, AM05 single point (3 atoms, 81 k-points, spin-polarised, light settings): 10 s on 16 vCPUs (AMD EPYC).", "The learned potential PET-OMat, finite-difference Hessian to precondition DFT's relaxation, 3 runs (3 atoms): 6 to 11 s each on 4 vCPUs, summing to 24 s.", "VASP, AM05 relaxation, 2 runs (3 atoms, spin-polarised): 36 min (324 k-points, 10 steps) and 1.7 h (200 k-points, 15 steps) on 16 vCPUs (AMD EPYC).", "VASP, AM05 relaxation, with its SCF unconverged, 2 runs (3 atoms, 200 k-points, spin-polarised): 16 to 35 min each on 16 vCPUs (Intel Xeon).", "VASP, check of an input that wasn't run, unfinished: 1 s on 16 vCPUs (AMD EPYC).", "Together these used 51 vCPU-hours."]}}